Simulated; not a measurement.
{"formula": "PtAgZn2", "space_group": "Pmmm", "property": "orbital make-up of the electronic states", "method": {"name": "r²SCAN, with Löwdin's projections of the states", "program": "our DFT code", "known_error": "In our tests on 61 crystals, our DFT code and VASP agreed within 0.05 eV on a centre and 1 point on a share nine times in ten, but another choice of orbitals often changes a share by 10 to 60% of itself, and typically moves a centre by 0.1 eV, or by 0.3 for an early metal's d and 0.7 for a metal's p."}, "notes": ["Our DFT code projects the states on free atoms' orbitals, made orthogonal by Löwdin's method, and our own script averages over energy, so counts and shares are approximate.", "A shell's centre is the mean energy of the middle 80% of its filled states, over all its element's atoms, and its marks are the means around their 10% and 90% points. Its count includes its share of the bonds, so a formally empty shell has one too.", "In our tests against measurement (in arXiv:1505.05245 and arXiv:2007.11150), r²SCAN put the d states of Zn and Cd 1.6 to 3.2 eV too high.", "Energies are from the Fermi level, and states are counted down to −12 eV, or −17 for Zn 3d. A shell may have gaps between its marks, so its centre is a mean and needn't be a level. Weight in a distant band can pull a mark far out, and the centre too.", "Densities of states are of both spins, and are converged to about 5%, except beside narrow peaks and in dips. Those at the Fermi level are averaged over about 0.1 eV, so beside a steep edge they take in its tail.", "These states are calculated without spin–orbit coupling, which would split Pt 5d."], "caution": "Some of these results are doubtful; see the notes after them.", "values": {"filled_shells": {"Pt 5d": {"electrons_per_atom": 9.3, "centre_eV": -3.53, "lower_mark_eV": -6.3, "upper_mark_eV": -1.9}, "Ag 4d": {"electrons_per_atom": 9.9, "centre_eV": -5.45, "lower_mark_eV": -6.9, "upper_mark_eV": -4.1}, "Zn 3d": {"electrons_per_atom": 10.0, "centre_eV": -7.72, "lower_mark_eV": -8.1, "upper_mark_eV": -6.8}}, "states_at_the_fermi_level_per_eV_per_atom": 0.28, "mean_states_per_eV_per_atom_in_ranges_from_the_fermi_level": {"−1.5 to 0 eV": 0.27, "−0.3 to 0 eV": 0.28, "0 to 0.3 eV": 0.28, "0 to 1.5 eV": 0.26}, "shares_at_the_fermi_level_percent": {"Pt 5d": 19, "Ag 4d": 4, "Zn 3d": 1, "the rest": 75}, "states_at_the_fermi_level_per_eV_per_atom_of_its_element": {"Pt 5d": 0.21, "Ag 4d": 0.048, "Zn 3d": 0.007}}, "structure": {"cell": {"a": 2.843, "b": 3.552, "c": 5.892}, "sites": [["Pt", "1a", 0, 0, 0], ["Ag", "1c", 0, 0, 0.5], ["Zn", "2t", 0.5, 0.5, 0.234]], "relaxed_in": "r²SCAN", "starting_structure": "a calculated one from the Alexandria database"}, "ground_state": {"method": "r²SCAN", "program": "our DFT code", "energy_above_hull_meV_per_atom": 54, "magnetic_order": "none"}, "notes_on_the_results": {"notes": ["Within 1.5 eV of the Fermi level the density of states, per eV and atom and averaged over about 0.1 eV, is highest (0.30) at −0.55 eV. Within 1.5 eV of the Fermi level it is lowest (0.23) at −1.05 eV.", "The rest of the states lies in shells that aren't named, such as most elements' outer s, or in no orbital, as between the atoms. At the Fermi level it is so large that the named shells are a poor description. Most metals' empty p shells aren't projected on, so their neighbours' counts and shares take in part of that weight.", "The remaining notes are on the crystal's structure and ground state.", "Another structure of this formula, one built by analogy in space group Fm-3m, lies 16 meV per atom below the crystal."]}, "run_times": {"this_property": ["Our DFT code, r²SCAN single point with density of states (4 atoms, 720 k-points, 4,807-point k-mesh for the density of states): 43 s on 4 vCPUs (Intel Xeon)."]}}